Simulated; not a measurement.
{"formula": "W3MoTe2Se6", "space_group": "P-6m2", "property": "relaxed structure and formation energy", "method": {"name": "r²SCAN+rVV10", "program": "our DFT code", "known_error": "On layered crystals in our tests, it missed measured formation enthalpies by 0.08 eV per atom and volumes by 1.9% on average. Its competing phases and elements may have used any of our builds. Put on one zero, their energies agreed within 0.13 meV per atom in nine of ten, but about one magnetic run in fifty ended in another state."}, "notes": ["A learned potential took the relaxation's first steps, and DFT finished it. No distortion of lower symmetry was looked for, except any that an order of spins or orbitals brings, so the crystal may be unstable against one.", "The values with spin–orbit coupling rest on a further run, with no atom moved. All the others leave it out. In our tests on six compounds, our DFT code and VASP differed by 0.01 eV per atom on average in the coupling's effect on the formation energy.", "The hull is built from a list of measured and predicted phases of these elements, in the same method. Most of those were relaxed by a learned potential and then loosely by DFT, which in a few left the potential's cell as it was.", "In our tests the cohesive energies of 22 transition metals missed by 0.4 eV per atom on average, and a compound carries its elements' errors in proportion.", "A label such as W1 counts that element's sites, in the structure's order.", "The formation energy is relative to bcc W, bcc Mo, trigonal Te and trigonal Se.", "Its two gaps alone don't show whether spin–orbit coupling has inverted the bands.", "Without spin–orbit coupling, a narrow gap in r²SCAN+rVV10 of a compound of Sb, Te, Hg or Tl can be too wide as well as too narrow.", "With spin–orbit coupling a gap in r²SCAN+rVV10 is usually too narrow, unless the bands are inverted, so it needn't be nearer the real one than the gap without."], "caution": "Some of these results are doubtful; see the notes after them.", "values": {"formation_energy_eV_per_atom": -0.492, "energy_above_hull_meV_per_atom": 45, "cohesive_energy_eV_per_atom": 4.86, "band_gap_eV": 0.61, "gap_is_direct": true, "least_direct_gap_eV": 0.61, "density_g_per_cm3": 8.73, "volume_Å3_per_atom": 21.83, "magnetic_order": "none", "formation_energy_with_spin_orbit_eV_per_atom": -0.472, "band_gap_with_spin_orbit_eV": 0.39, "least_direct_gap_with_spin_orbit_eV": 0.39, "dimensions_of_bonding": 2, "is_polar": false, "nearest_neighbours_Å": {"Mo–Se": 2.54, "W–Se": 2.54, "W–Te": 2.7}, "neighbours": {"W1": "6 Te at 2.70 Å and 6 W at 3.36 Å [WTe₆ trigonal prism]", "W2": "6 Se at 2.54 Å and 6 W at 3.36 Å [WSe₆ trigonal prism]", "Mo": "6 Se at 2.54 Å and 6 Mo at 3.36 Å [MoSe₆ trigonal prism]", "Te": "3 W at 2.70 Å", "Se1 and Se2": "3 W at 2.54 Å", "Se3": "3 Mo at 2.54 Å"}, "lowest_mixture_of_other_formulas": [{"formula": "WSe2", "space_group": "P6_3/mmc", "share_of_atoms": 0.75, "formation_energy_eV_per_atom": -0.614, "structure_is_from": "the Materials Project"}, {"formula": "MoTe2", "space_group": "P6_3/mmc", "share_of_atoms": 0.25, "formation_energy_eV_per_atom": -0.306, "structure_is_from": "the Materials Project"}], "energy_above_that_mixture_meV_per_atom": 45}, "structure": {"cell": {"a": 3.357, "c": 26.837}, "sites": [["W", "1a", 0, 0, 0], ["W", "2h", "1/3", "2/3", 0.2573], ["Mo", "1b", 0, 0, 0.5], ["Te", "2h", "1/3", "2/3", 0.0698], ["Se", "2g", 0, 0, 0.196], ["Se", "2g", 0, 0, 0.3186], ["Se", "2h", "1/3", "2/3", 0.4389]], "relaxed_in": "r²SCAN+rVV10", "before_relaxation": {"source": "a calculated one from the Alexandria database", "space_group": "P-6m2", "cell": {"a": 3.378, "c": 28.782}, "sites": [["W", "1a", 0, 0, 0], ["W", "2h", "1/3", "2/3", 0.2555], ["Mo", "1b", 0, 0, 0.5], ["Te", "2h", "1/3", "2/3", 0.0657], ["Se", "2g", 0, 0, 0.1977], ["Se", "2g", 0, 0, 0.3132], ["Se", "2h", "1/3", "2/3", 0.4425]]}}, "notes_on_the_results": {"notes": ["With a gap as narrow as this crystal's, r²SCAN+rVV10 can put the wrong valley lowest, as it does in Ge.", "Through its 6 Te, W1 shares edges with 6 W. Through its 6 Se, W2 shares edges with 6 W. Through its 6 Se, Mo shares edges with 6 Mo.", "The strongest bonds, judged by their lengths, form layers, and the shortest contact between those is Se–Se at 3.76 Å.", "Another structure of this formula, one from the Materials Project in space group P-6m2 too but with its atoms arranged differently, lies 20 meV per atom below the crystal. That structure has a formation energy of −0.512 eV per atom and 21.8 Å³ per atom, and is listed with 12 atoms in its primitive cell. On its own mesh of k-points, that structure's gap is 0.9 eV in r²SCAN+rVV10 (a full calculation, which looks between those k-points, may find it up to 1 eV narrower, or closed).", "No moments survive from a start with parallel spins.", "The band gap is direct, at K."]}, "run_times": {"relaxation_and_ground_state": ["The learned potential PET-MAD, first guess at the structure, which DFT may not use (12 atoms): 17 s on 4 vCPUs (AMD EPYC).", "Our DFT code, r²SCAN+rVV10 single point, 3 runs (12 atoms): from 13 s (64 k-points) to 22 s (288 k-points) on 4 vCPUs (AMD EPYC), summing to 54 s.", "Our DFT code, r²SCAN+rVV10 relaxation, 3 runs (12 atoms): from 13 s (162 k-points, 3 steps) to 15 s (81 k-points, 7 steps) on 16 vCPUs (AMD EPYC), summing to 42 s.", "Our DFT code, r²SCAN+rVV10 single point with band energies (12 atoms, 162 k-points, bands at 66 k-points): 16 s on 16 vCPUs (AMD EPYC).", "Our DFT code, r²SCAN+rVV10 single point with band energies (12 atoms, 162 k-points, bands at 9 k-points): 15 s on 4 vCPUs (AMD EPYC).", "Our DFT code, r²SCAN+rVV10+SOC single point with band energies, 2 runs (12 atoms, 64 k-points): 13 s (bands at 9 k-points) and 14 s (with a search for the band edges over many further k-points) on 16 vCPUs (AMD EPYC).", "Together these used 28 vCPU-minutes."]}}